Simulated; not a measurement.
{"formula": "La6RhO12", "space_group": "R-3", "property": "electric field gradients and quadrupole couplings", "method": {"name": "r²SCAN", "program": "dft", "known_error": "In our tests on 74 crystals, none a known magnet or with a U, 83 quadrupole couplings lay typically 10% from the measured ones, but small ones can be far off, and in four salts with nearly degenerate d orbitals Fe's Mössbauer splittings were mostly 1.6 to 3 times too large."}, "notes": ["The gradients are for atoms at rest. Vzz is the tensor's principal value of largest size. A coupling is the size of eQVzz/h, for the isotope's tabulated quadrupole moment Q (Stone, IAEA, INDC(NDS)-0833, 2021). A site's number counts its element's sites in the structure's order.", "The gradients are those of the magnetic state, whose order, uneven filling of the orbitals or slight distortion can give a site a gradient or an asymmetry that the structure's symmetry forbids. Where it makes a site's atoms differ, the largest is given. An NQR line leaves out the hyperfine field of that order, which would split it.", "The remaining notes are on the crystal's structure and ground state.", "r²SCAN can choose the wrong magnetic order, or give one to a crystal that really has none."], "caution": "Some of these results are doubtful; see the notes after them.", "structure": {"cell": {"a": 10.286, "c": 9.934}, "sites": [["La", "18f", 0.0486, 0.2566, 0.6489], ["Rh", "3a", 0, 0, 0], ["O", "18f", 0.0381, 0.2281, 0.4052], ["O", "18f", 0.0428, 0.178, 0.894]], "relaxed_in": "r²SCAN", "starting_structure": "a calculated one from the Alexandria database"}, "values": {"sites": {"La": {"Vzz_1e21_V_per_m2": -19.8, "asymmetry": 0.57, "Vzz_axis": "towards a neighbouring O", "isotope": "139La", "quadrupole_coupling_size_MHz": 98.8, "highest_NQR_line_MHz": 20.5}, "Rh": {"Vzz_1e21_V_per_m2": 1.63, "asymmetry": 0.0}, "O1": {"Vzz_1e21_V_per_m2": 2.05, "asymmetry": 0.83, "isotope": "17O", "quadrupole_coupling_size_MHz": 1.27, "highest_NQR_line_MHz": 0.345}, "O2": {"Vzz_1e21_V_per_m2": 7.78, "asymmetry": 0.07, "isotope": "17O", "quadrupole_coupling_size_MHz": 4.81, "highest_NQR_line_MHz": 1.44}}}, "ground_state": {"method": "r²SCAN", "program": "dft", "energy_above_hull_meV_per_atom": 45, "magnetic_order": "ferromagnetic", "kind_of_order_is_decided_in_this_method": false}, "notes_on_the_results": {"notes": ["Where the asymmetry is near 1, Vzz's sign and axis say little.", "The remaining notes are on the crystal's structure and ground state.", "The magnetic order is undecided, since the lowest states are too close to rank with confidence.", "The gap depends on the order: in r²SCAN and on the same k-points, another state, with opposed spins and no net moment, has a gap that is 0.06 eV wider.", "Without a U, the gap in r²SCAN of a compound with moments on an open d shell can be several times too narrow.", "The ground state leaves out spin–orbit coupling, which is strong on Rh, and can change or remove the moments, and with them the order and any gap."]}, "run_times": {"this_property": ["r²SCAN single point with electric field gradients (19 atoms, 160 k-points, spin-polarised): 22 s on 16 vCPUs (AMD EPYC)."]}}